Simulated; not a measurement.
{"property": "core-level binding energies and their shifts (XPS)", "surface": "Ru(0001), with a quarter layer of O in hcp hollows (2×2)", "species": "What this step leaves on the surface.", "step": "Dissociative adsorption, on Ru(0001), with a quarter layer of O in hcp hollows (2×2): Pt(MeCp)Me₃ dissociates at a C–H bond of the ring's methyl", "equation": "Pt(MeCp)Me₃ → C₉H₁₅Pt* + H*", "notation": "A star marks what is bound to the surface. MeCp is methylcyclopentadienyl and Me is methyl.", "molecules": ["Pt(MeCp)Me₃, trimethyl(methylcyclopentadienyl)platinum"], "structure_from": "r²SCAN+rVV10 in our DFT code relaxed it, after a search with a learned potential. In that functional the step's energy is -0.86 eV, where a negative one is downhill. That doesn't show that the step occurs, and the product may have lower forms.", "series": ["Core levels after a step on several surfaces: Pt(MeCp)Me₃ dissociates at a C–H bond of the ring's methyl, changing the surface"], "slab": "The slab was cut from the bulk crystal, with 4 atomic layers. The lowest 2 are held at the bulk's places. Here its cell has 64 Ru, 4 O, Pt, 9 C and 16 H in all, on 1.01 nm², which makes 0.99 of the added species per nm².", "definition": "A binding energy is the energy that takes one electron out of that atom's core shell, with the other electrons relaxed and the nuclei held, as in the main line of an X-ray photoelectron spectrum (XPS). It counts from the Fermi level. For a shift from a gas, the clean face's work function is added. A shift is this line less the other, so that a positive one is a higher binding energy. Its initial-state part is the change in the depth of the shell's Kohn–Sham level without a hole, and its final-state part is the rest, which is negative where the hole is better screened. Satellites, multiplets and vibrations are left out.", "method": "Plane-wave PAW DFT in VASP 6.6.1, in r²SCAN, RPBE and PBEsol, all on that one structure, with a cutoff of 450 eV, real-space projectors, Gaussian smearing of 0.15 eV, a shifted 3×3 mesh, and the Coulomb kernel cut off across the vacuum. The PAW files are Ru, O, Pt, C and H. Each energy is the difference of two self-consistent total energies, with and without the hole (ΔSCF). The hole is spherical and has no spin, and the rest of the core is frozen. The runs have no spin. The electron goes to the Fermi level. Our own classical correction, for a charge and its mirror image with the calculated dipole, takes out the repulsion of the hole's periodic images. Charges are Bader's, from critic2, and count the hole's own. They're only a rough guide to a shift, since a hole makes its atom's basin swell, and the border between two atoms of one element moves easily. So a species' gain of Bader electrons overstates what the hole draws from the slab, most of all where its atom is bonded to the surface. A bond here is a distance within about 0.4 Å of the sum of two covalent radii.", "scale": "The calculation gives only differences, so each functional is made to match one measured line of each element, which no shift depends on: Pt 4f7/2 at 71.07 eV from the Fermi level in platinum (as given by NIST Technical Note 1289); C 1s at 290.84 eV in CH4 gas (as given by Wang and Chong, 2025); Ru 3d5/2 at 280 eV from the Fermi level in ruthenium (as given by the X-Ray Data Booklet).", "known_errors": "Our lab check was on faces of metals, clean and with atoms or small molecules. r²SCAN missed 19 measured shifts of the substrate's own top atoms by 0.07 eV on average, or 20% of their mean size (RPBE by 0.06 eV and PBEsol by 0.06 eV), and by 0.1 at most, and had the right sign in 15 of the 15 of 0.2 eV or more. It missed 34 binding energies by 0.20 eV on average, or 0.05% (RPBE by 0.26 eV and PBEsol by 0.27 eV), and by 0.7 at most. In a change of those from one species or surface to another it missed by 0.29 eV, or 23% of the changes' mean size. That met our own marks. It had no case like this one, with such a species on this sort of substrate, so these values' errors may be larger. A transition metal's own line in a compound is less sure: r²SCAN missed 6 measured shifts of Ti, Cr, Fe and Co between gases by 0.45 eV on average, or 18% (HSE06 by 0.30 eV). The scale of Pt is set in a metallic crystal, and carries over to other materials less well. On such scales r²SCAN's binding energies of gases were off from measurements by -0.1 to +0.1 eV for Sn, -1.2 to -0.3 eV for Ti, -1.1 to -0.3 eV for Cr, +0.3 to +0.4 eV for Fe and +0.2 to +0.9 eV for Co (at most 0.3%), and no other element was tested. A distance between such a line and another element's has that error too, and shifts between like compounds should be surer. On the molecules by which we chose the PAW files, r²SCAN's shifts differed on average from those of all-electron PySCF, whose whole core relaxes, by 0.03 eV for Pt (2%; 3 molecules; 0.05 eV in the final-state part alone), 0.05 eV for C (1%; 10 molecules; 0.03 eV in the final-state part alone) and 0.34 eV for Ru (5%; 3 molecules; 0.07 eV in the final-state part alone). In tests on Al, Cu or Ru, a line moved by 0.02 eV on average and 0.07 at most with the holes twice as far apart, at the same coverage (6 holes, in PBEsol); by 0.01 eV on average and 0.02 at most with a finer k-mesh (6 holes, in PBEsol); by 0.04 eV on average and 0.14 at most with a cutoff of 600 eV and exact projectors (6 holes, in r²SCAN). At the top of a tall species the holes' distance moved one by 0.11 eV. No thicker slab of a metal was tested. No shift of a surface species from a free molecule was checked against measurements, and such a one also has the error of the face's vacuum level. The lines are for this coverage, and include the field of the species in the other cells. In three PBEsol tests outside metals, a quarter of the coverage moved a line by 0.14 to 0.37 eV, or 14 to 27% of the species' change to the vacuum level. A line also depends on its structure: bonds 0.02 Å shorter moved one molecule's Hf 4f by 0.22 eV.", "not_calculated": "The lines of 1 further sort of atom in or beside the species.", "substrate": {"about": "Its own lines are of a hole in a supercell of 96 atoms of the bulk crystal, at the slab's calculated lattice. The scales' crystals have lattices of their own, so even a pure metal's line can differ a little from the one that sets its scale.", "binding_energy_eV": {"Ru 3d5/2": {"r²SCAN": 279.99, "RPBE": 280.0, "PBEsol": 279.99}}, "clean_face's_work_function_eV": {"r²SCAN": 5.21, "RPBE": 5.02, "PBEsol": 5.3}, "work_function_with_the_species_in_r²SCAN_eV": 4.2}, "lines": [{"line": "Pt 4f7/2", "atom": "Pt1", "which_is": "Pt in C9H15Pt, bonded to 8 C", "atoms_like_it_with_itself": 1, "bond_lengths_ang": {"C": "2.05 to 2.42"}, "height_over_the_clean_face's_outermost_heavy_atom_ang": 3.7, "binding_energy_eV": {"r²SCAN": 73.43, "RPBE": 73.21, "PBEsol": 73.06}, "shifts": [{"from": "free Pt(MeCp)Me3's Pt bonded to 8 C", "eV": {"r²SCAN": -0.36, "RPBE": -0.5, "PBEsol": -0.34}, "initial-state_part_in_r²SCAN_eV": 1.47, "final-state_part_in_r²SCAN_eV": -1.83}], "in_r²SCAN": {"bader_charge_without_and_with_the_hole_e": [0.48, 0.45], "species'_gain_of_bader_electrons_with_the_hole": 0.75, "correction_for_the_hole's_images_already_included_eV": -0.05}}, {"line": "C 1s", "atom": "C2", "which_is": "C in C9H15Pt, bonded to 2 H and C, and to 2 Ru of the surface", "atoms_like_it_with_itself": 1, "bond_lengths_ang": {"H": [1.09, 1.1], "C": [1.48], "surface Ru": [2.23, 2.57]}, "height_over_the_clean_face's_outermost_heavy_atom_ang": 0.9, "binding_energy_eV": {"r²SCAN": 283.92, "RPBE": 283.98, "PBEsol": 284.07}, "shifts": [{"from": "free Pt(MeCp)Me3's C bonded to 3 H and C", "eV": {"r²SCAN": -1.68, "RPBE": -1.73, "PBEsol": -1.43}, "initial-state_part_in_r²SCAN_eV": 1.78, "final-state_part_in_r²SCAN_eV": -3.46}], "in_r²SCAN": {"bader_charge_without_and_with_the_hole_e": [-0.19, -1.13], "species'_gain_of_bader_electrons_with_the_hole": 0.76, "correction_for_the_hole's_images_already_included_eV": -0.01}}, {"line": "C 1s", "atom": "C3", "which_is": "C in C9H15Pt, bonded to 3 C and Pt, and to Ru of the surface", "atoms_like_it_with_itself": 1, "bond_lengths_ang": {"C": [1.46, 1.46, 1.48], "Pt": [2.42], "surface Ru": [2.5]}, "height_over_the_clean_face's_outermost_heavy_atom_ang": 1.3, "binding_energy_eV": {"r²SCAN": 284.78, "RPBE": 284.82, "PBEsol": 284.92}, "shifts": [{"from": "free Pt(MeCp)Me3's C bonded to 3 C and Pt", "eV": {"r²SCAN": -0.55, "RPBE": -0.61, "PBEsol": -0.45}, "initial-state_part_in_r²SCAN_eV": 1.48, "final-state_part_in_r²SCAN_eV": -2.03}], "in_r²SCAN": {"bader_charge_without_and_with_the_hole_e": [-0.2, -1.21], "species'_gain_of_bader_electrons_with_the_hole": 0.63, "correction_for_the_hole's_images_already_included_eV": -0.05}}, {"line": "C 1s", "atom": "C4", "which_is": "C in C9H15Pt, bonded to H, 2 C and Pt", "atoms_like_it_with_itself": 4, "bond_lengths_ang": {"H": [1.08], "C": [1.41, 1.43], "Pt": [2.33]}, "height_over_the_clean_face's_outermost_heavy_atom_ang": 2.3, "binding_energy_eV": {"r²SCAN": 284.56, "RPBE": 284.57, "PBEsol": 284.62}, "shifts": [{"from": "free Pt(MeCp)Me3's C bonded to H, 2 C and Pt (the mean of 2 such atoms, at 290.23 eV in r²SCAN, which lie from 290.20 to 290.27)", "eV": {"RPBE": -0.57, "PBEsol": -0.43}, "initial-state_part_in_r²SCAN_eV": 1.29, "final-state_part_in_r²SCAN_eV": -1.75}], "in_r²SCAN": {"bader_charge_without_and_with_the_hole_e": [-0.09, -1.24], "species'_gain_of_bader_electrons_with_the_hole": 0.58, "range_of_the_like_atoms'_initial-state_shifts_from_this_one_eV": [-0.05, 0.24], "correction_for_the_hole's_images_already_included_eV": -0.08}}, {"line": "C 1s", "atom": "C5", "which_is": "C in C9H15Pt, bonded to 3 H and Pt", "atoms_like_it_with_itself": 3, "bond_lengths_ang": {"H": [1.09, 1.09, 1.09], "Pt": [2.05]}, "height_over_the_clean_face's_outermost_heavy_atom_ang": 4.5, "doubt": "The hole draws much of an electron from the slab, although it lies over 4 Å above the surface. That state may be weak in a spectrum, whose main line would then lie higher.", "binding_energy_eV": {"r²SCAN": 284.03, "RPBE": 284.08, "PBEsol": 284.06}, "shifts": [{"from": "free Pt(MeCp)Me3's C bonded to 3 H and Pt", "eV": {"r²SCAN": -0.04, "RPBE": -0.15, "PBEsol": -0.02}, "initial-state_part_in_r²SCAN_eV": 1.42, "final-state_part_in_r²SCAN_eV": -1.46}], "in_r²SCAN": {"bader_charge_without_and_with_the_hole_e": [-0.06, -1.04], "species'_gain_of_bader_electrons_with_the_hole": 0.65, "range_of_the_like_atoms'_initial-state_shifts_from_this_one_eV": [-0.02, 0.27], "correction_for_the_hole's_images_already_included_eV": -0.15}}, {"line": "Ru 3d5/2", "atom": "Ru6", "which_is": "surface Ru bonded to H, O and 9 Ru, and to C of the species", "atoms_like_it_with_itself": 1, "bond_lengths_ang": {"H": [1.88], "O": [2.05], "Ru": "2.56 to 2.88", "species C": [2.23]}, "height_over_the_clean_face's_outermost_heavy_atom_ang": -1.0, "binding_energy_eV": {"r²SCAN": 280.11, "RPBE": 280.1, "PBEsol": 280.09}, "shifts": [{"from": "the substrate's own line", "eV": {"r²SCAN": 0.12, "RPBE": 0.11, "PBEsol": 0.1}, "initial-state_part_in_r²SCAN_eV": 0.15, "final-state_part_in_r²SCAN_eV": -0.03}], "in_r²SCAN": {"bader_charge_without_and_with_the_hole_e": [0.35, 0.02], "correction_for_the_hole's_images_already_included_eV": 0.0}}, {"line": "Ru 3d5/2", "atom": "Ru7", "which_is": "surface Ru bonded to H, O and 9 Ru", "atoms_like_it_with_itself": 1, "bond_lengths_ang": {"H": [1.9], "O": [2.02], "Ru": "2.58 to 2.82"}, "height_over_the_clean_face's_outermost_heavy_atom_ang": -1.1, "binding_energy_eV": {"r²SCAN": 279.99, "RPBE": 279.99, "PBEsol": 279.98}, "shifts": [{"from": "the substrate's own line", "eV": {"r²SCAN": 0.0, "RPBE": -0.01, "PBEsol": -0.01}, "initial-state_part_in_r²SCAN_eV": 0.08, "final-state_part_in_r²SCAN_eV": -0.08}], "in_r²SCAN": {"bader_charge_without_and_with_the_hole_e": [0.27, -0.05], "correction_for_the_hole's_images_already_included_eV": 0.0}}, {"line": "Ru 3d5/2", "atom": "Ru8", "which_is": "surface Ru bonded to O and 9 Ru, and to C of the species", "atoms_like_it_with_itself": 1, "bond_lengths_ang": {"O": [2.02], "Ru": "2.56 to 2.86", "species C": [2.57]}, "height_over_the_clean_face's_outermost_heavy_atom_ang": -1.1, "binding_energy_eV": {"r²SCAN": 280.12, "RPBE": 280.11, "PBEsol": 280.12}, "shifts": [{"from": "the substrate's own line", "eV": {"r²SCAN": 0.13, "RPBE": 0.11, "PBEsol": 0.12}, "initial-state_part_in_r²SCAN_eV": 0.21, "final-state_part_in_r²SCAN_eV": -0.08}], "in_r²SCAN": {"bader_charge_without_and_with_the_hole_e": [0.28, -0.04], "correction_for_the_hole's_images_already_included_eV": 0.0}}, {"line": "Ru 3d5/2", "atom": "Ru9", "which_is": "surface Ru bonded to 9 Ru, and to C of the species", "atoms_like_it_with_itself": 1, "bond_lengths_ang": {"Ru": "2.59 to 2.72", "species C": [2.5]}, "height_over_the_clean_face's_outermost_heavy_atom_ang": -1.2, "binding_energy_eV": {"r²SCAN": 279.55, "RPBE": 279.58, "PBEsol": 279.61}, "shifts": [{"from": "the substrate's own line", "eV": {"r²SCAN": -0.45, "RPBE": -0.41, "PBEsol": -0.38}, "initial-state_part_in_r²SCAN_eV": -0.39, "final-state_part_in_r²SCAN_eV": -0.06}], "in_r²SCAN": {"bader_charge_without_and_with_the_hole_e": [0.07, -0.21], "correction_for_the_hole's_images_already_included_eV": 0.0}}], "agreement_of_the_functionals": {"shifts_whose_sign_they_agree_on": 6, "shifts_whose_sign_they_disagree_on": 0, "other_shifts_within_0.1_eV_of_zero_in_one_or_more": 3, "their_mean_span": "0.11 eV, or 26% of the shifts' mean size"}, "clean_face's_top_atoms'_binding_energies_in_r²SCAN_eV": ["Ru bonded to O and 9 Ru, 1.1 Å deep: 280.10", "Ru bonded to 9 Ru, 1.2 Å deep: 279.49", "Ru bonded to 12 Ru, 3.2 Å deep: 280.20"], "structure": {"about": "In Å, with z along the outward normal. The atoms with lines are numbered, and the rest of the species and the slab's nearest atoms follow.", "cell_ang": [[10.788, 0.0, 0.0], [-5.394, 9.343, 0.0], [0.0, 0.0, 24.0]], "atoms": ["Pt1 0.00 0.00 0.00", "C2 -0.12 -1.69 -2.78", "C3 -0.08 -0.26 -2.40", "C4 -0.73 1.74 -1.38", "C5 1.45 -1.22 0.79", "Ru6 -1.18 -2.20 -4.68", "Ru7 0.10 -4.49 -4.82", "Ru8 1.37 -2.24 -4.81", "Ru9 0.07 0.14 -4.86", "C 1.10 0.50 -2.02", "C -1.21 0.54 -1.94", "C 0.70 1.71 -1.41", "H 2.11 0.15 -2.13", "H -0.88 -2.25 -2.23", "H 0.84 -2.18 -2.57", "H -2.24 0.24 -2.00", "H -1.35 2.55 -1.02", "H 1.35 2.51 -1.10", "H 1.47 -2.14 0.19", "H 1.25 -1.49 1.83", "H 2.41 -0.72 0.72", "C -1.36 -1.30 0.83", "H -1.55 -2.08 0.09", "H -2.29 -0.76 1.03", "H -0.99 -1.76 1.74", "C 0.01 0.93 1.83", "H 0.98 1.42 1.95", "H -0.79 1.67 1.82", "H -0.15 0.22 2.63", "H -1.38 -3.86 -3.81", "O 0.10 -6.14 -3.67", "O 2.84 -1.40 -3.70", "O -2.75 -1.35 -3.66", "Ru 0.06 -1.44 -6.91", "Ru -1.29 0.93 -6.92", "Ru 1.40 -3.73 -6.93", "Ru 1.44 0.94 -6.91", "Ru -1.26 -3.72 -6.93", "Ru 2.77 -4.52 -4.93", "Ru 0.08 -6.07 -6.97", "Ru 2.77 -1.41 -6.96", "Ru -1.35 2.45 -4.84", "Ru -2.64 0.24 -4.85", "Ru 2.79 0.24 -4.84", "Ru 1.52 2.45 -4.83", "Ru -2.64 -4.53 -4.91", "Ru 1.51 -6.91 -4.83", "Ru -1.35 -6.91 -4.82", "Ru -2.62 -1.41 -6.98", "Ru 4.22 -2.25 -4.84", "O 0.08 3.28 -3.71", "Ru -4.05 -2.24 -4.84"]}, "run_times": ["the ground state of a slab in VASP, in PBEsol and then RPBE and then r²SCAN (94 atoms): 1,421 s on 16 vCPUs (AMD EPYC).", "a core hole of a slab in VASP, in PBEsol and then RPBE and then r²SCAN, 9 runs (94 atoms): 1,338 to 3,940 s each on 16 vCPUs (AMD EPYC)."]}